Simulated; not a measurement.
{"material": "amorphous SiO₂/largely crystalline HfO₂ with an oxide layer of 50% Pr and 50% W", "family": "dipole layers between amorphous silica and largely crystalline hafnia", "design": {"dopant": "Pr", "codopant": "W", "share": 50}, "added_cations_1e14_per_cm2": {"Pr": 3.63, "W": 3.63}, "method": "Learned potentials made this structure. NEP89 quenched the two films, and PET-MAD relaxed them, and then, with every mass set to 25 u, melted the middle of the stack at 5000 K, held it at 3200 K for 4.5 ps, cooled it to 1400 K in 9 ps and then to 100 K, and relaxed it. r²SCAN in our DFT code at 500 eV (PAW, Γ point, dipole correction) then relaxed it for up to 12 steps, towards 0.12 eV/Å. Atoms tagged 0 stayed where the potentials put them, and those tagged 2 moved as one body. The undoped stacks' and crystalline oxides' values were calculated beforehand in our DFT code, with the same PAW files. A threshold shift is the vacuum step of a blank, which is the same stack with a layer of HfO₂, less this stack's. The learned potential is poor for open 4f shells, so it melted La in place of Pr, and only the DFT relaxation tells the two apart. There Pr is trivalent, with its 4f electrons held in the core, so their levels are left out of the gap.", "check_against_measurements": "This method missed its check: for six elements, differences between mean shifts were 0.32 V off, where 0.25 was allowed and predicting no change gives 0.44. That supports a large change's direction, and not its size. The other quantities are unchecked. No measured shift was compared for Pr. No measured shift was compared for W.", "limits": "There is no silicon channel, gate metal or fixed charge, and the layer was put at the interface by hand. The potentials have no explicit long-range electrostatics. PET-MAD's energies favour large dipoles more than r²SCAN's do, so it probably exaggerates differences between layers. The slab's free faces can set its gap. The melt's height is fixed by an assumed volume for each oxide, which the added thickness mostly repeats.", "note": "This is one small glass. Its step scatters from glass to glass by 0.6 to 1.2 V, depending on the layer, so only the mean of many is a prediction. A state's shares are as our DFT code divides it among the atoms, and another division would give other shares.", "caution": "Some of these results are doubtful; see the notes after them.", "zero_of_the_shifts": "The blank only adds HfO₂ to HfO₂, which should shift nothing, yet its vacuum step lies 0.26 ± 0.05 V from that of the stack with no layer, for an unknown cause. So the zero of these shifts is unsure by about that much, and those from the blank were mostly more negative than the measured ones.", "threshold_shift_of_all_cells_V": {"mean": -0.408, "standard_error": 0.081, "cells": 127, "mean_from_the_stack_with_no_layer": -0.145}, "r2SCAN": {"vacuum_step_hafnia_less_silica_eV": -2.257, "slab_gap_eV": 2.762, "highest_filled_state_shares": {"Si": 0.05, "O": 0.95, "Hf": 0.0, "Pr": 0.0, "W": 0.0}, "lowest_empty_state_shares": {"Si": 0.01, "O": 0.4, "Hf": 0.02, "Pr": 0.01, "W": 0.57}, "threshold_shift_V": 0.479, "largest_force_left_eV_per_angstrom": 0.057, "dopants": {"Pr": {"effective_coordination_number": 5.42, "oxygen_bond_angstrom": 2.396, "share_of_its_oxygens_on_Si": 0.35, "share_of_its_oxygens_on_Hf": 0.39}, "W": {"effective_coordination_number": 4.38, "oxygen_bond_angstrom": 1.83, "share_of_its_oxygens_on_Si": 0.22, "share_of_its_oxygens_on_Hf": 0.39}}, "Si_O_Si_bridges": 43, "oxygens_on_one_Si": 10, "O_O_bonds": 0}, "structure_from_the_learned_potentials": {"cell_angstrom": [10.5, 10.5, 30.0], "elements": "Si O O Si O O O O O O O O O O Si O O O O Si O Si O Si O O O Si O O Si O Si Si O O O O O Si O O Si Si Si Si Si O O O O O O Si Si O O O Si Si Si Si O O O O O O Si Si O O O O O Hf O O Hf Hf O O O Hf Hf O Hf O Hf O O Hf O O O O O O O O O O Hf Hf O Hf O Hf Hf Hf O O Hf O O O O O O O O Hf O O O O O O Hf O O Hf O Hf Hf O Hf O Hf Hf Hf O O O Pr O W O O O W O Pr O O O O O Pr O W O O O O Pr O O W O", "tags": "01100000110010110111111101010010011001101110101111100110110000110000011012222112121222122211122222122121112111112111221112112121122211112221212211111111111111111111111111", "positions_angstrom": [[5.218, 5.362, 8.05], [0.045, 7.489, 14.178], [8.763, 3.56, 9.494], [4.324, 3.213, 6.161], [1.137, 1.319, 5.977], [6.629, 0.207, 6.179], [0.399, 10.289, 8.131], [4.559, 6.758, 7.491], [3.033, 3.732, 10.286], [3.406, 9.932, 13.164], [2.836, 3.386, 5.519], [2.194, 7.564, 6.707], [0.525, 8.048, 10.191], [7.838, 1.337, 8.297], [1.662, 3.324, 9.458], [9.103, 6.144, 10.114], [4.456, 1.588, 6.29], [8.882, 8.88, 9.638], [6.006, 7.016, 12.072], [8.997, 2.653, 13.712], [5.356, 5.777, 9.655], [4.572, 9.658, 9.461], [3.934, 0.015, 10.662], [6.325, 2.277, 11.997], [0.028, 6.51, 5.558], [9.221, 1.128, 10.542], [10.154, 7.907, 7.712], [9.061, 8.004, 13.77], [5.563, 3.87, 5.285], [4.366, 4.037, 7.584], [0.112, 1.28, 11.388], [4.326, 9.26, 6.338], [7.028, 4.199, 5.987], [9.621, 4.897, 9.18], [9.105, 7.963, 12.129], [3.38, 8.829, 8.703], [7.637, 2.713, 6.195], [5.561, 8.471, 9.978], [5.554, 0.957, 12.534], [1.472, 2.885, 6.256], [3.538, 7.203, 11.214], [5.639, 8.482, 14.537], [6.187, 7.081, 13.667], [0.607, 7.782, 6.389], [3.645, 3.442, 11.775], [0.201, 0.11, 6.51], [9.39, 7.658, 10.607], [5.265, 3.502, 11.874], [0.767, 10.394, 11.764], [8.903, 4.491, 19.18], [5.396, 5.91, 14.448], [1.792, 2.91, 7.847], [9.182, 0.542, 6.198], [5.044, 7.068, 10.706], [8.208, 2.035, 9.688], [9.522, 5.233, 7.608], [6.819, 2.076, 10.487], [1.026, 2.149, 10.347], [10.381, 8.952, 8.944], [7.81, 1.194, 6.695], [5.103, 0.162, 6.731], [3.623, 8.076, 7.278], [0.683, 4.624, 9.522], [7.557, 2.602, 12.985], [5.194, 0.178, 8.339], [0.514, 9.245, 5.674], [6.644, 5.122, 7.282], [0.252, 3.848, 5.782], [9.777, 5.136, 6.021], [3.994, 0.548, 12.218], [10.174, 2.162, 12.735], [8.309, 4.967, 5.299], [1.906, 4.495, 19.094], [5.412, 8.341, 22.89], [5.414, 5.622, 22.706], [1.916, 6.876, 24.288], [1.915, 5.623, 22.706], [5.416, 4.552, 18.936], [8.889, 5.876, 20.618], [5.41, 1.621, 24.279], [5.507, 7.145, 19.019], [3.661, 0.328, 24.644], [7.143, 7.0, 20.892], [7.162, 9.458, 23.176], [0.163, 4.214, 23.194], [1.91, 3.096, 22.897], [3.749, 8.398, 19.216], [7.159, 2.768, 24.713], [8.909, 1.621, 24.282], [8.912, 3.099, 22.901], [0.137, 6.967, 20.749], [3.682, 3.222, 19.263], [7.19, 1.745, 20.828], [7.162, 8.023, 24.71], [1.906, 0.372, 22.693], [8.916, 5.627, 22.712], [8.909, 0.374, 22.693], [1.914, 8.343, 22.89], [8.809, 7.25, 19.024], [0.16, 2.767, 24.715], [5.411, 0.37, 22.692], [6.429, 0.228, 16.283], [3.662, 4.211, 23.186], [1.932, 0.6, 20.578], [0.041, 8.743, 17.239], [5.408, 5.818, 20.611], [3.664, 8.024, 24.708], [1.892, 5.903, 20.55], [7.187, 3.176, 19.34], [0.124, 3.252, 19.368], [5.432, 9.728, 19.088], [3.623, 1.771, 20.726], [5.413, 6.874, 24.289], [3.66, 6.98, 20.71], [3.595, 9.698, 20.978], [8.771, 9.8, 19.004], [7.159, 0.326, 24.649], [3.666, 5.579, 24.661], [8.887, 1.984, 18.954], [3.174, 1.972, 12.274], [5.456, 2.062, 19.067], [3.663, 9.459, 23.172], [7.165, 9.724, 21.035], [3.719, 4.458, 20.993], [7.163, 5.58, 24.666], [1.856, 7.433, 18.936], [8.913, 8.345, 22.898], [0.259, 9.724, 20.82], [8.906, 0.647, 20.549], [5.413, 3.095, 22.894], [0.17, 5.58, 24.669], [1.909, 1.621, 24.28], [7.091, 4.435, 21.004], [5.413, 0.633, 20.56], [7.13, 8.448, 19.407], [10.423, 3.385, 17.179], [0.164, 9.461, 23.174], [0.158, 0.326, 24.649], [8.915, 6.878, 24.294], [10.471, 8.407, 19.224], [7.162, 4.213, 23.191], [3.445, 2.485, 17.239], [3.66, 2.768, 24.71], [0.167, 8.024, 24.708], [1.928, 8.462, 12.332], [3.966, 5.042, 16.281], [3.272, 5.352, 14.622], [1.116, 0.888, 16.356], [0.175, 4.47, 21.049], [9.237, 5.723, 16.405], [5.471, 9.244, 16.194], [4.215, 8.149, 17.112], [0.881, 6.909, 16.211], [9.205, 4.192, 14.305], [8.796, 9.413, 14.484], [3.815, 10.442, 16.309], [1.796, 1.921, 18.937], [7.445, 3.743, 17.018], [5.976, 5.876, 16.928], [2.456, 10.087, 18.698], [2.591, 0.899, 17.26], [0.161, 1.763, 20.808], [7.752, 7.034, 14.097], [1.678, 4.818, 15.14], [3.237, 4.546, 12.926], [8.986, 10.445, 16.437], [8.949, 2.03, 15.237], [6.832, 8.319, 17.072], [9.066, 3.965, 16.202], [2.833, 7.069, 14.534]]}, "structure_after_r2SCAN": {"cell_angstrom": [10.5, 10.5, 30.0], "elements": "Si O O Si O O O O O O O O O O Si O O O O Si O Si O Si O O O Si O O Si O Si Si O O O O O Si O O Si Si Si Si Si O O O O O O Si Si O O O Si Si Si Si O O O O O O Si Si O O O O O Hf O O Hf Hf O O O Hf Hf O Hf O Hf O O Hf O O O O O O O O O O Hf Hf O Hf O Hf Hf Hf O O Hf O O O O O O O O Hf O O O O O O Hf O O Hf O Hf Hf O Hf O Hf Hf Hf O O O Pr O W O O O W O Pr O O O O O Pr O W O O O O Pr O O W O", "tags": "01100000110010110111111101010010011001101110101111100110110000110000011012222112121222122211122222122121112111112111221112112121122211112221212211111111111111111111111111", "positions_angstrom": [[5.218, 5.362, 8.05], [0.105, 7.435, 13.875], [8.733, 3.537, 9.513], [4.324, 3.213, 6.161], [1.137, 1.319, 5.977], [6.629, 0.207, 6.179], [0.399, 10.289, 8.131], [4.559, 6.758, 7.491], [3.059, 3.692, 10.207], [3.373, 9.887, 13.163], [2.836, 3.386, 5.519], [2.194, 7.564, 6.707], [0.48, 7.995, 10.181], [7.838, 1.337, 8.297], [1.661, 3.309, 9.431], [9.054, 6.108, 10.079], [4.456, 1.588, 6.29], [8.862, 8.879, 9.581], [6.147, 6.92, 11.919], [9.057, 2.568, 13.555], [5.378, 5.725, 9.638], [4.603, 9.628, 9.439], [3.989, -0.063, 10.678], [6.328, 2.193, 11.968], [0.028, 6.51, 5.558], [9.247, 1.085, 10.483], [10.154, 7.907, 7.712], [9.066, 7.907, 13.628], [5.563, 3.87, 5.285], [4.366, 4.037, 7.584], [0.16, 1.2, 11.28], [4.326, 9.26, 6.338], [7.028, 4.199, 5.987], [9.601, 4.862, 9.172], [8.925, 7.952, 12.016], [3.38, 8.829, 8.703], [7.637, 2.713, 6.195], [5.605, 8.431, 9.901], [5.551, 0.911, 12.582], [1.472, 2.885, 6.256], [3.622, 7.166, 11.194], [5.745, 8.396, 14.265], [6.283, 6.96, 13.501], [0.607, 7.782, 6.389], [3.674, 3.354, 11.67], [0.201, 0.11, 6.51], [9.325, 7.631, 10.53], [5.284, 3.426, 11.812], [0.797, 10.301, 11.612], [8.978, 4.196, 18.798], [5.434, 5.805, 14.249], [1.792, 2.91, 7.847], [9.182, 0.542, 6.198], [5.103, 7.034, 10.636], [8.206, 2.002, 9.685], [9.522, 5.233, 7.608], [6.811, 1.943, 10.471], [1.071, 2.09, 10.277], [10.381, 8.952, 8.944], [7.81, 1.194, 6.695], [5.103, 0.162, 6.731], [3.623, 8.076, 7.278], [0.66, 4.589, 9.549], [7.597, 2.561, 12.89], [5.194, 0.178, 8.339], [0.514, 9.245, 5.674], [6.644, 5.122, 7.282], [0.252, 3.848, 5.782], [9.777, 5.136, 6.021], [4.002, 0.484, 12.222], [10.258, 2.077, 12.63], [8.309, 4.967, 5.299], [1.967, 4.184, 18.731], [5.454, 8.028, 22.483], [5.456, 5.31, 22.299], [1.958, 6.564, 23.881], [1.957, 5.31, 22.299], [5.478, 4.267, 18.559], [8.932, 5.587, 20.226], [5.452, 1.308, 23.872], [5.527, 6.867, 18.672], [3.703, 0.016, 24.237], [7.18, 6.702, 20.518], [7.204, 9.146, 22.769], [0.205, 3.901, 22.786], [1.952, 2.784, 22.49], [3.769, 8.105, 18.821], [7.201, 2.456, 24.306], [8.951, 1.309, 23.875], [8.954, 2.787, 22.494], [0.18, 6.671, 20.379], [3.759, 2.963, 18.843], [7.234, 1.468, 20.422], [7.203, 7.71, 24.303], [1.948, 0.06, 22.286], [8.958, 5.315, 22.305], [8.951, 0.062, 22.286], [1.956, 8.031, 22.482], [8.84, 6.966, 18.658], [0.202, 2.455, 24.308], [5.453, 0.058, 22.285], [6.56, 0.012, 16.131], [3.704, 3.898, 22.779], [1.984, 0.303, 20.172], [0.116, 8.669, 16.968], [5.44, 5.525, 20.225], [3.706, 7.712, 24.302], [1.927, 5.611, 20.155], [7.23, 2.901, 18.931], [0.193, 2.958, 18.991], [5.464, 9.453, 18.684], [3.658, 1.487, 20.293], [5.455, 6.562, 23.882], [3.679, 6.686, 20.322], [3.643, 9.407, 20.583], [8.784, 9.519, 18.659], [7.201, 0.014, 24.242], [3.708, 5.267, 24.254], [8.929, 1.682, 18.525], [3.186, 1.909, 12.206], [5.514, 1.772, 18.657], [3.705, 9.147, 22.765], [7.18, 9.443, 20.647], [3.775, 4.162, 20.604], [7.205, 5.267, 24.259], [1.873, 7.134, 18.526], [8.955, 8.033, 22.491], [0.302, 9.431, 20.449], [8.937, 0.375, 20.164], [5.455, 2.783, 22.487], [0.212, 5.268, 24.262], [1.951, 1.308, 23.874], [7.145, 4.139, 20.604], [5.452, 0.351, 20.149], [7.158, 8.154, 19.031], [10.568, 3.13, 16.875], [0.206, 9.149, 22.767], [0.2, 0.014, 24.242], [8.957, 6.566, 23.887], [10.486, 8.136, 18.875], [7.204, 3.901, 22.784], [3.442, 2.26, 16.859], [3.702, 2.456, 24.303], [0.209, 7.712, 24.301], [1.964, 8.391, 12.222], [4.039, 4.824, 16.078], [3.318, 5.235, 14.46], [1.187, 0.613, 15.912], [0.226, 4.179, 20.663], [9.529, 5.605, 16.233], [5.553, 9.073, 15.954], [4.266, 7.909, 16.77], [1.021, 6.904, 15.88], [9.318, 4.112, 14.117], [8.798, 9.282, 14.376], [3.925, 10.237, 16.01], [1.799, 1.599, 18.53], [7.534, 3.683, 16.69], [6.07, 5.672, 16.594], [2.515, 9.815, 18.305], [2.617, 0.657, 16.882], [0.198, 1.463, 20.422], [7.824, 6.856, 14.027], [1.713, 4.747, 14.99], [3.227, 4.473, 12.78], [9.086, 10.386, 16.259], [9.01, 1.946, 15.066], [6.875, 8.038, 16.791], [9.224, 3.877, 15.986], [2.909, 6.972, 14.351]]}, "notes_on_the_results": {"known_limit": "Where our DFT code holds a lanthanide's 4f shell in the core, it uses pslibrary's PAW files with an added f projector. That projector was set by agreement with VASP, so a repeat in VASP isn't wholly independent. "}, "run_times": ["melt and quench of 2 cells with the learned potential PET-MAD, 64 runs (170 atoms): 2,576 to 5,684 s each on 4 vCPUs (AMD EPYC, Intel Xeon).", "r²SCAN relaxation in our DFT code, 128 runs (170 atoms): 158 to 1,750 s each on 16 vCPUs (AMD EPYC, Intel Xeon).", "HSE06 single point in our DFT code, 4 runs (170 atoms): 580 to 999 s each on 16 vCPUs (AMD EPYC, Intel Xeon)."]}